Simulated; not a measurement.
{"formula": "LaTiSbO6", "space_group": "P312", "property": "elastic stiffness", "method": {"name": "r²SCAN, from the stresses under strains of about 1% with the atoms relaxed, at 0 K", "program": "dft", "known_error": "In our tests of r²SCAN on semiconductors and insulators without moments, the bulk modulus was typically 6% from the measured one (167 crystals), and the shear modulus 4%, mostly too high (57)."}, "notes": ["The constants are the independent ones, in Voigt's notation, with x along a and y in the plane of a and b.", "The first three moduli are a polycrystal's, as Hill's means of Reuss's and Voigt's bounds, and they give the sound speeds and the Debye temperature. The hydrostatic bulk modulus is a single crystal's, in the limit of zero pressure. The minimum conductivity is Cahill's estimate of what vibrations alone would carry in the same solid fully disordered, at high temperature, and isn't the crystal's.", "An elastically stable crystal can still have unstable vibrations.", "The values leave out spin–orbit coupling.", "The remaining notes are on the crystal's structure and ground state.", "In a wide-gap oxide of Ti, V, Nb, Ta, Mo or W, the gap in r²SCAN is typically 0 to 15% below the measured edge of absorption, by our tests."], "caution": "The crystal's structure or ground state is in some doubt; see the notes after the results.", "values": {"bulk_modulus_GPa": 145, "shear_modulus_GPa": 56.6, "young_modulus_GPa": 150, "poisson_ratio": 0.33, "elastically_stable": true, "elastic_constants_GPa": {"C11": 266, "C12": 132, "C13": 95.7, "C33": 172, "C44": 56.5, "C15": 25.3}, "density_g_per_cm3": 5.48, "hydrostatic_bulk_modulus_GPa": 140, "bulk_modulus_bounds_GPa": [140, 150], "shear_modulus_bounds_GPa": [51.8, 61.4], "universal_anisotropy_index": 1.0, "bulk_over_shear_modulus": 2.56, "young_moduli_along_x_y_z_GPa": [161, 161, 126], "linear_compressibilities_along_x_y_z_per_TPa": [1.51, 1.51, 4.14], "longitudinal_sound_speed_km_per_s": 6.34, "transverse_sound_speed_km_per_s": 3.21, "mean_sound_speed_km_per_s": 3.6, "debye_temperature_K": 449, "minimum_lattice_thermal_conductivity_W_per_m_K": 1.2}, "structure": {"cell": {"a": 5.225, "c": 5.187}, "sites": [["La", "1a", 0, 0, 0], ["Ti", "1d", "1/3", "2/3", 0.5], ["Sb", "1f", "2/3", "1/3", 0.5], ["O", "6l", 0.0019, 0.3754, 0.289]], "relaxed_in": "r²SCAN", "starting_structure": "a calculated one from the Materials Project"}, "ground_state": {"method": "r²SCAN", "program": "dft", "energy_above_hull_meV_per_atom": 8, "magnetic_order": "none"}, "notes_on_the_results": {"notes": ["The remaining notes are on the crystal's structure and ground state.", "The crystal lies 8 meV per atom above another structure of this formula, one built by analogy with a form of LaTiTaO₆, in space group Pna2_1."]}, "run_times": {"this_property": ["r²SCAN relaxation in a fixed cell for the elastic constants, 4 runs (9 atoms, 150 k-points): from 13 s (4 steps) to 16 s (5 steps) on 16 vCPUs (AMD EPYC), summing to 58 s.", "r²SCAN relaxation in a fixed cell for the elastic constants (9 atoms, 150 k-points, 1 step): 10 s on 4 vCPUs (AMD EPYC).", "Together these used 16 vCPU-minutes."]}}